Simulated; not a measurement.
{"formula": "KBe2(BO3)F2", "space_group": "R-3c", "property": "Bader charges", "method": {"name": "r²SCAN, with Bader's analysis of the density", "program": "our DFT code", "known_error": "In our tests on over 100 crystals, our DFT code's and VASP's mean charges of an element differed by 0.01 e in the median, and by about 0.3 e at most, in perchlorates, where our DFT code's match a calculation with all the electrons."}, "notes": ["A Bader charge is not an oxidation state: in a salt it's usually smaller, and in an alloy it also counts how the atoms share the space.", "Our own script averages the atoms' charges, and gives any maximum of the density on a bond between two like atoms of a non-metal or metalloid to those atoms.", "The remaining notes are on the crystal's structure and ground state.", "The gap in r²SCAN is typically 20 to 30% too narrow, by our tests."], "structure": {"cell": {"a": 4.425, "c": 37.071}, "sites": [["K", "6b", 0, 0, 0], ["Be", "12c", 0, 0, 0.0988], ["B", "6a", 0, 0, 0.25], ["O", "18e", 0.3094, 0, 0.25], ["F", "12c", 0, 0, 0.1398]], "relaxed_in": "r²SCAN", "starting_structure": "a measured one from the Crystallography Open Database"}, "values": {"mean_charges_e": {"K": 0.91, "Be": 1.77, "B": 2.43, "O": -1.69, "F": -0.9}, "mean_basin_volumes_Å3": {"K": 20.1, "Be": 1.3, "B": 1.7, "O": 15.2, "F": 17.2}}, "ground_state": {"method": "r²SCAN", "program": "our DFT code", "energy_above_hull_meV_per_atom": 0, "magnetic_order": "none"}, "run_times": {"this_property": ["Our DFT code, r²SCAN single point with Bader charges (18 atoms, 196 k-points): 17 s on 4 vCPUs (AMD EPYC)."]}}